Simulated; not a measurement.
{"title": "HF breaking the last Si–Ge back bond of (*Ge)SiF₃, on Ge(111), with one H on each top Ge atom", "sort": "cleavage of the last back bond", "process": "chemical etching, by neutral molecules or atoms in a vacuum, with no ions, light or solvent", "equation": "(*Ge)SiF₃ + HF(g) → *GeH + SiF₄(g)", "notation": "A star marks an atom that is bound to the rest of the solid, a dot a dangling bond, and (g) one molecule or atom in the gas.", "surface": "Ge(111), with one H on each top Ge atom. In place of one H, a further Si atom with F, F and F was bound to the surface.", "molecules": ["HF, hydrogen fluoride"], "series": [{"series": "A molecule breaks one of a surface atom's bonds (the proton's relay: none; the surface: Ge(111), with one H on each top Ge atom; the site: 1; the bond: to *Ge (a back bond); the atom's end groups: F₃; the atom's bonds to the solid: 1; the added atom: Si)", "what_changes": "the etchant", "here": "HF"}, {"series": "A molecule breaks one of a surface atom's bonds (the etchant: HF; the surface: Ge(111), with one H on each top Ge atom; the site: 1; the bond: to *Ge (a back bond); the atom's end groups: F₃; the atom's bonds to the solid: 1; the added atom: Si)", "what_changes": "the proton's relay", "here": "none"}, {"series": "A molecule breaks one of a surface atom's bonds (the etchant: HF; the proton's relay: none; the surface: Ge(111), with one H on each top Ge atom; the site: 1; the bond: to *Ge (a back bond); the atom's bonds to the solid: 1; the added atom: Si)", "what_changes": "the atom's end groups", "here": "F₃"}, {"series": "A molecule breaks one of a surface atom's bonds (the etchant: HX; the proton's relay: none; the surface: Ge(111), with one H on each top Ge atom; the site: 1; the bond: to *Ge (a back bond); the atom's end groups: X₃; the atom's bonds to the solid: 1; the added atom: Si)", "what_changes": "the halogen X", "here": "F"}], "method": {"slab": "The slab was cut from the bulk crystal, with 3 bilayers and an H-capped back. The lowest bilayer and its H are held. For this record DFT relaxed all but the 27 held atoms of the slab's 75 (Ge₅₄SiH₁₇F₃), in a periodic cell of 12.00 by 12.00 Å at 120° (1.25 nm²) that is 27.5 Å high. The cell's sides and the held atoms' places were set beforehand, with our DFT code, another plane-wave PAW code.", "dft": "Plane-wave PAW DFT in VASP 6.6.1, with a cutoff of 500 eV, a 2×2 mesh of k-points shifted from Γ by 0.5 and 0.5 of a step, Gaussian smearing of 0.01 eV and a dipole correction. Each gas is one molecule in a box, at the same cutoff. The PAW datasets are VASP's F_GW_new, Ge_GW, Ge_d, H_GW and Si, whose projectors are applied in real space on slabs. Of an element's two, the one with the d shell as valence is for its atoms in the bonds that the search named, those that leave, those bound to N, O or F before the step, and a gas's. Structures were converged on r²SCAN+rVV10's own forces, to 0.045 eV/Å unless a doubt says otherwise, by our optimiser, in which a learned potential only chooses the next point. Each energy is then a single point from a fresh start, with its total moment held at a whole number. Where a closed shell on a slab had orbitals that polarise easily, or a narrow gap, a start with opposed moments was tried too, and a triplet if that won, if the gap was narrow or, in r²SCAN+rVV10, if one atom had filled and empty levels close together. A molecule with a small gap was tried at other total moments. Other methods began from r²SCAN+rVV10's moments, and on a slab kept an open shell's total. The lowest state is given, and that search can miss a lower one. The values in HSE06-D3(BJ), rev-vdW-DF2 and RPBE are such single points on r²SCAN+rVV10's structures, and not those methods' own minima or saddles. RPBE has no dispersion term, so can put a state that dispersion binds, as it does a large adsorbed molecule, far too high. Short launches in RPBE start each run, seed its spins, and print the charges of r²SCAN+rVV10's orbitals, which they then hold still. Their energies and forces, of which VASP can warn, aren't used. HSE06's exact exchange is on VASP's coarser grid (PRECFOCK = Fast), which by an estimate puts about 1% of such cases off by 0.02 to 0.05 eV, or over 10% of a small value.", "search": "Paths were searched with the potential PET-MAD (PET-MAD-S 1.6, learned from r²SCAN without spin), with D3(BJ) added. From 1 choice of reacting atoms it relaxed 112 poses with the bonds half made, tried to climb from 16 of them to saddles, and drove the bonds from 10 other starts, and found 25 paths, repeats included. 3 of the lowest paths were then tried in DFT. The record gives one that runs downhill from the gas if there is one, and otherwise the lowest, preferring those without side reactions. Each saddle has a negative curvature in DFT, and was followed down on both sides. A lower path, or another reaction altogether, may exist. Any barrier between the gas and the path's start wasn't searched for in DFT. Beside those counts, a second search from 40 new starts, with another learned potential, offered DFT one further path. The path that is given came from it. The lowest product was also sought by a second search, from new starts.", "clusters": "A value “on a cluster” is the slab's in HSE06-D3(BJ), plus the named method's less HSE06-D3(BJ)'s on H10F4Ge4Si, which is cut from each structure around the reacting atoms, with H on its 9 cut bonds. A gas is its own cluster. Those runs are PySCF's, all-electron and scalar-relativistic (X2C), with density fitting and no counterpoise correction. The functionals are in x2c-TZVPPall with added diffuse functions, and the VV10 and rVV10 terms are evaluated on densities that were converged without them. Whatever the cluster leaves out, such as most of a molecule's binding by dispersion, stays the hybrid's. As a test of the cut, the change from r²SCAN+rVV10 to HSE06-D3(BJ) in the barrier differs by 0.01 eV between cluster and slab, or 1% of that value. In six steps of deposition, ωB97M-V's values on a cluster lay a mean 0.07 eV (6%) from its values on the whole slab in our DFT code, mostly binding more, and 0.19 eV (25%) for one adsorption.", "zero_point_terms": "They are harmonic, from the vibrations of 10 atoms at and around the reacting bonds, with all the others held. DFT's are from central differences of 0.03 Å, which soften the turning of an X–H, so that a free H₂'s or HF's reads up to about 200i cm⁻¹. "}, "known_errors": ["Where 17 saddles from the same search were set against experiments, mostly for small molecules on silicon and metals, r²SCAN+rVV10's energy from the gas was off by 0.38 eV on average (70% of their mean size), and too low in 16. Against seven measured activation energies of eliminations from silanes, halodisilanes and germanes in the gas, r²SCAN+rVV10 with zero-point terms was off by 0.18 eV on average (8%), and missed our mark on the changes between like reactions (0.28 eV off, or about 100% of their mean size). On those molecules ωB97M-V (7%) and CCSD(T) (5%) met our marks. The highest step of one atom's removal didn't predict the measured activation energies of eight whole etches of Si and SiO₂, and missed our mark. Three of those, all by halogens or their atoms, had a stage for which no path to a stable product was found, and the other five were off by 0.8 eV on average (about 80%). These checks, and any counts of repeated searches, are from calculations in our DFT code, another code. The quickest 26 of 28 steps that were searched afresh in both codes had the same sort of outcome, though in one a search found only a part of the path. Their r²SCAN+rVV10 barriers and other energies differed by a mean 0.018 eV (under 2%), and by at most 0.05 eV but for two reaction energies (0.13 and 0.28 eV), whose searches probably found different products. The other 2 weren't compared.", "In a random 44 steps with a whole barrier, a harder search from another seed moved that by a mean 0.04 eV (3%), and lowered no highest saddle by over 0.05 eV, but in two it found only a barrier 0.3 or 0.5 eV (5 or 48%) higher. Of eight with a partial or stray path, it lowered one by 1.05 eV (75% of those barriers' mean). Of 11 with no barrier, it gave a saddle in one. ", "Energies are electronic ones, extrapolated to no smearing, with no zero-point, thermal or entropy terms and no spin–orbit coupling. They hold for this slab and coverage, and the slab's size wasn't varied for this case."], "reacting_bonds": {"mechanism_searched": "The reacting Si atom gains F, and the Ge atom from which it parts gains H.", "site_and_mechanism": "directly", "bonds_to_form": ["Si72–F76", "Ge46–H77"], "bonds_to_break": ["F76–H77", "Si72–Ge46"]}, "outcome": "One saddle was found on the path.", "values": [{"quantity": "barrier", "definition": "The energy of the saddle less that of the adsorbed complex. The path itself starts 0.08 eV above the latter, and no barrier between those two was calculated.", "eV": {"r²SCAN+rVV10": 1.38, "HSE06-D3(BJ)": 1.59, "rev-vdW-DF2": 1.38, "RPBE": 1.54, "ωB97M-V on a cluster": 1.64}, "agreement": "The slab's 3 methods with dispersion span 0.21 eV, or 15% of r²SCAN+rVV10's value.", "zero_point_term_to_add_eV": {"r²SCAN+rVV10": -0.11}}, {"quantity": "saddle's energy from the gas", "definition": "The energy of the saddle less that of the reactants apart. It's negative where the saddle lies below the gas's level.", "eV": {"r²SCAN+rVV10": 1.13, "HSE06-D3(BJ)": 1.38, "rev-vdW-DF2": 1.19, "RPBE": 1.57, "ωB97M-V on a cluster": 1.44}, "agreement": "The slab's 3 methods with dispersion agree on the sign, and span 0.25 eV, or 22% of r²SCAN+rVV10's value. RPBE, without dispersion, has the same sign as r²SCAN+rVV10.", "zero_point_term_to_add_eV": {"r²SCAN+rVV10": -0.06}}, {"quantity": "reverse barrier", "definition": "The energy of the saddle less that of the path's end.", "eV": {"r²SCAN+rVV10": 2.43, "HSE06-D3(BJ)": 2.48, "rev-vdW-DF2": 2.27, "RPBE": 2.58, "ωB97M-V on a cluster": 2.69}, "agreement": "The slab's 3 methods with dispersion span 0.21 eV, or 9% of r²SCAN+rVV10's value.", "zero_point_term_to_add_eV": {"r²SCAN+rVV10": -0.09}}, {"quantity": "adsorption energy", "definition": "The energy of the adsorbed complex less that of the reactants apart. It's negative where the gas binds, before it reacts. Only places near the reacting sites were searched.", "eV": {"r²SCAN+rVV10": -0.25, "HSE06-D3(BJ)": -0.21, "rev-vdW-DF2": -0.2, "RPBE": 0.03, "ωB97M-V on a cluster": -0.21}, "agreement": "The slab's 3 methods with dispersion agree on the sign, and span 0.05 eV, or 20% of r²SCAN+rVV10's value.", "zero_point_term_to_add_eV": {"r²SCAN+rVV10": 0.06}}, {"quantity": "reaction energy", "definition": "The energy of the products apart less that of the reactants apart. It's negative where the step releases energy. The surface after was relaxed from this path's end, and may not be in its lowest form.", "eV": {"r²SCAN+rVV10": -1.13, "HSE06-D3(BJ)": -0.87, "rev-vdW-DF2": -0.93, "RPBE": -1.13, "ωB97M-V on a cluster": -1.04}, "agreement": "The slab's 3 methods with dispersion agree on the sign, and span 0.26 eV, or 23% of r²SCAN+rVV10's value. RPBE, without dispersion, has the same sign as r²SCAN+rVV10.", "zero_point_term_to_add_eV": {"r²SCAN+rVV10": 0.02}}, {"quantity": "reaction energy before anything leaves", "definition": "The energy of the path's end less that of the reactants apart.", "eV": {"r²SCAN+rVV10": -1.31, "HSE06-D3(BJ)": -1.09, "rev-vdW-DF2": -1.08, "RPBE": -1.01, "ωB97M-V on a cluster": -1.25}, "agreement": "The slab's 3 methods with dispersion agree on the sign, and span 0.23 eV, or 18% of r²SCAN+rVV10's value. RPBE, without dispersion, has the same sign as r²SCAN+rVV10.", "zero_point_term_to_add_eV": {"r²SCAN+rVV10": 0.03}}, {"quantity": "desorption energy of what leaves", "definition": "The energy of the products apart less that of the path's end. It includes the surface's relaxation afterwards, and no barrier to it was searched for.", "eV": {"r²SCAN+rVV10": 0.18, "HSE06-D3(BJ)": 0.22, "rev-vdW-DF2": 0.16, "RPBE": -0.12, "ωB97M-V on a cluster": 0.21}, "agreement": "The slab's 3 methods with dispersion agree on the sign, and span 0.06 eV, or 33% of r²SCAN+rVV10's value. RPBE, without dispersion, has the opposite sign to r²SCAN+rVV10.", "zero_point_term_to_add_eV": {"r²SCAN+rVV10": -0.01}}], "rate_constants": {"about": "log₁₀ of rates in s⁻¹ over one saddle at one site, by harmonic transition-state theory. Each takes its method's energies, and r²SCAN+rVV10's quantum vibrations of the atoms that the zero-point terms cover, with those under 50 cm⁻¹ raised to that. The spread is that of the methods with dispersion. It isn't the whole error, since tunnelling, other paths, anharmonic motion and the other atoms' entropy are left out. None is given where a barrier is too low for the theory, or from a molecule that the method binds by under 3kT. They haven't been checked against measurements, and aren't rates of growth or etching.", "tables": [{"of": "From the gas over the saddle. It's for a free site and an ideal gas at 1 Torr, and holds while adsorbed molecules mostly desorb again. None is given where they would mostly fill the site.", "rates": [{"celsius": 25, "log10_per_second": {"r²SCAN+rVV10": -15.2, "HSE06-D3(BJ)": -19.6, "rev-vdW-DF2": -16.2, "RPBE": -22.7, "ωB97M-V on a cluster": -20.5}, "spread_in_decades": 5.3}, {"celsius": 250, "log10_per_second": {"r²SCAN+rVV10": -7.7, "HSE06-D3(BJ)": -10.1, "rev-vdW-DF2": -8.2, "RPBE": -11.9, "ωB97M-V on a cluster": -10.7}, "spread_in_decades": 3.0}, {"celsius": 600, "log10_per_second": {"r²SCAN+rVV10": -3.5, "HSE06-D3(BJ)": -5.0, "rev-vdW-DF2": -3.8, "RPBE": -6.1, "ωB97M-V on a cluster": -5.3}, "spread_in_decades": 1.8}]}, {"of": "From the adsorbed complex over the saddle. The molecule can desorb instead, so this doesn't rank gases by how readily they react.", "rates": [{"celsius": 25, "log10_per_second": {"r²SCAN+rVV10": -9.7, "HSE06-D3(BJ)": -13.3, "rev-vdW-DF2": -9.7, "RPBE": null, "ωB97M-V on a cluster": -14.1}, "spread_in_decades": 4.4}, {"celsius": 250, "log10_per_second": {"r²SCAN+rVV10": -0.6, "HSE06-D3(BJ)": -2.7, "rev-vdW-DF2": -0.7, "RPBE": null, "ωB97M-V on a cluster": -3.2}, "spread_in_decades": 2.6}]}, {"of": "Backwards from the path's end over the saddle. The molecule can desorb instead, so this doesn't rank gases by how readily they react.", "rates": [{"celsius": 25, "log10_per_second": {"r²SCAN+rVV10": -27.7, "HSE06-D3(BJ)": -28.5, "rev-vdW-DF2": -24.9, "RPBE": null, "ωB97M-V on a cluster": -32.0}, "spread_in_decades": 7.1}, {"celsius": 250, "log10_per_second": {"r²SCAN+rVV10": -10.6, "HSE06-D3(BJ)": -11.0, "rev-vdW-DF2": -9.0, "RPBE": null, "ωB97M-V on a cluster": -13.0}, "spread_in_decades": 4.0}]}]}, "notes": ["A separate search over sites and conformers found no product of this equation alone that lies more than 0.05 eV below this path's."], "states": {"about": "All of these are r²SCAN+rVV10's, unless a key names another method. An atom's number is its place in the cell, and a bonded neighbour is any atom within about 1.3 times the sum of the covalent radii, which at a saddle can be a mere contact. Energies count from the surface before the step, with any arriving gas far away. An imaginary wavenumber is from DFT's curvature along a direction that the optimiser's model gave, so its size is roughly a lower limit. Stiff vibrations are the harmonic ones above 1300 cm⁻¹, of the atoms around the reacting bonds alone. A slab's gap and edges are those of the whole thin slab at its k-points, surface states and underside included, so they aren't the material's own. Those points omit Γ, so they can overstate even the slab's gap, and serve only to compare states. Where a molecule has no bound empty level, its LUMO is a state of its box. The dipole is the whole cell's, and is positive where its positive end is on top. Bader's charges are left out where their basins were doubtful, and on a slab with covalent bonds between like atoms, where their signs can mislead. Hirshfeld's are on another scale, and are usually several times smaller. ", "in_order": [{"state": "the surface before the step", "is": "a minimum", "lengths_Å": {"Si72–Ge46": 2.35}, "bonded_neighbours_Å": {"Ge46": "Si72 2.35, Ge39 2.44, Ge40 2.44, Ge37 2.44", "Si72": "F74 1.58, F75 1.58, F73 1.58, Ge46 2.35"}, "hirshfeld_charges_e": {"Ge46": -0.02, "Si72": 0.48}, "gap_eV": {"r²SCAN+rVV10": 1.49, "HSE06-D3(BJ)": 1.82}, "band_edges_from_the_vacuum_eV": {"r²SCAN+rVV10": {"highest_filled": -5.08, "lowest_empty": -3.59}, "HSE06-D3(BJ)": {"highest_filled": -5.27, "lowest_empty": -3.45}}, "dipole_e_Å": -0.27}, {"state": "the arriving gas", "is": "a molecule of HF", "lengths_Å": {"F76–H77": 0.92}, "stiff_vibrations_per_cm": [4055], "bonded_neighbours_Å": {"F76": "H77 0.92", "H77": "F76 0.92"}, "hirshfeld_charges_e": {"F76": -0.22, "H77": 0.22}, "homo_lumo_gap_eV": {"r²SCAN+rVV10": 9.72, "HSE06-D3(BJ)": 10.73}}, {"state": "the adsorbed complex", "is": "a minimum off the path, the lowest that was found with the gas whole, which may lie at another site", "energy_eV": -0.25, "lengths_Å": {"F76–H77": 0.93, "H77–F75": 1.85, "F76–F75": 2.78}, "stiff_vibrations_per_cm": [3880], "bonded_neighbours_Å": {"F75": "Si72 1.61", "F76": "H77 0.93", "H77": "F76 0.93"}, "hirshfeld_charges_e": {"F75": -0.15, "F76": -0.2, "H77": 0.16}, "gap_eV": {"r²SCAN+rVV10": 1.48, "HSE06-D3(BJ)": 1.81}, "dipole_e_Å": -0.28}, {"state": "the path's start", "is": "a minimum", "energy_eV": -0.17, "lengths_Å": {"Si72–F76": 2.92, "Ge46–H77": 3.83, "F76–H77": 0.94, "Si72–Ge46": 2.36}}, {"state": "the saddle", "is": "a saddle", "energy_eV": 1.13, "lengths_Å": {"Si72–F76": 1.86, "Ge46–H77": 1.84, "F76–H77": 1.2, "Si72–Ge46": 2.65}, "angles_deg": {"H77–F76–Si72": 68, "Ge46–Si72–F76": 82, "F76–H77–Ge46": 167, "Si72–Ge46–H77": 43}, "imaginary_wavenumber_per_cm": 918, "stiff_vibrations_per_cm": [1419], "bonded_neighbours_Å": {"Ge46": "H77 1.84, Ge39 2.45, Ge37 2.45, Ge40 2.47, Si72 2.65", "Si72": "F74 1.58, F73 1.58, F75 1.62, F76 1.86, H77 1.80, Ge46 2.65", "F76": "H77 1.20, Si72 1.86", "H77": "F76 1.20, Si72 1.80, Ge46 1.84"}, "hirshfeld_charges_e": {"Ge46": 0.01, "Si72": 0.52, "F76": -0.13, "H77": 0.05}, "gap_eV": {"r²SCAN+rVV10": 1.49, "HSE06-D3(BJ)": 1.83}, "dipole_e_Å": -0.39}, {"state": "the path's end", "is": "a minimum", "energy_eV": -1.31, "lengths_Å": {"Si72–F76": 1.56, "Ge46–H77": 1.54, "F76–H77": 2.8, "Si72–Ge46": 4.27}, "stiff_vibrations_per_cm": [2048], "bonded_neighbours_Å": {"Ge46": "H77 1.54, Ge40 2.43, Ge37 2.44, Ge39 2.44", "Si72": "F74 1.56, F73 1.56, F76 1.56, F75 1.56", "F76": "Si72 1.56", "H77": "Ge46 1.54"}, "hirshfeld_charges_e": {"Ge46": 0.05, "Si72": 0.68, "F76": -0.16, "H77": -0.07}, "gap_eV": {"r²SCAN+rVV10": 1.48, "HSE06-D3(BJ)": 1.82}, "dipole_e_Å": -0.02}, {"state": "the surface after the step", "is": "a minimum", "lengths_Å": {"Ge46–H77": 1.54}, "stiff_vibrations_per_cm": [2037], "bonded_neighbours_Å": {"Ge46": "H77 1.54, Ge40 2.44, Ge39 2.44, Ge37 2.44", "H77": "Ge46 1.54"}, "hirshfeld_charges_e": {"Ge46": 0.05, "H77": -0.06}, "gap_eV": {"r²SCAN+rVV10": 1.49, "HSE06-D3(BJ)": 1.82}, "band_edges_from_the_vacuum_eV": {"r²SCAN+rVV10": {"highest_filled": -4.69, "lowest_empty": -3.2}, "HSE06-D3(BJ)": {"highest_filled": -4.87, "lowest_empty": -3.05}}, "dipole_e_Å": 0.0}, {"state": "the leaving gas", "is": "a molecule of SiF₄", "lengths_Å": {"Si72–F76": 1.56}, "bonded_neighbours_Å": {"Si72": "F75 1.56, F74 1.56, F73 1.56, F76 1.56", "F76": "Si72 1.56"}, "hirshfeld_charges_e": {"Si72": 0.7, "F76": -0.17}, "homo_lumo_gap_eV": {"r²SCAN+rVV10": 10.5, "HSE06-D3(BJ)": 11.51}}]}, "structures": {"about": "Positions in Å of the reacting groups and the atoms that hold them, with the vacuum along +z. The minima and saddles are r²SCAN+rVV10's. The slab is periodic in its plane, so two bonded atoms may be printed a cell apart.", "the path's start": "Ge37 2.00 8.08 14.05; Ge39 4.00 4.62 14.05; Ge40 6.01 8.10 14.10; Ge46 4.01 6.93 14.85; Si72 3.70 6.71 17.18; F73 4.78 5.80 17.89; F74 3.52 8.05 17.98; F75 2.33 5.93 17.37; F76 6.23 8.14 17.50; H77 6.95 7.62 17.21", "the saddle": "Ge37 1.98 8.09 14.08; Ge39 4.01 4.58 14.08; Ge40 6.03 8.09 14.02; Ge46 4.00 6.92 14.81; Si72 3.61 6.68 17.42; F73 4.26 5.51 18.25; F74 2.92 7.83 18.24; F75 2.28 5.91 16.91; F76 5.22 7.61 17.48; H77 4.86 7.41 16.35", "the path's end": "Ge37 2.00 8.08 14.04; Ge39 4.01 4.61 14.08; Ge40 6.01 8.07 14.05; Ge46 4.01 6.93 14.82; Si72 4.77 5.58 18.80; F73 5.22 4.81 20.08; F74 4.03 6.89 19.21; F75 3.82 4.67 17.96; F76 6.04 5.94 17.95; H77 3.99 6.97 16.36"}, "run_times": ["relaxations with the learned potential PET-MAD and D3(BJ) (75 atoms): 38 s on 8 vCPUs (AMD EPYC).", "search for the step's paths with the learned potential PET-MAD and D3(BJ) (77 atoms): 1,698 s on 16 vCPUs (AMD EPYC).", "starts for a second search with the learned potential PET-MAD and D3(BJ) (77 atoms): 280 s on 8 vCPUs (AMD EPYC).", "searches for saddles and their ends with a learned potential, and not DFT (77 atoms): 53 s on one shared H100.", "single points on a second search's paths with the learned potential PET-MAD and D3(BJ) (77 atoms): 74 s on 4 vCPUs (AMD EPYC).", "search for the lowest product with the learned potential PET-MAD and D3(BJ) (77 atoms): 71 s on 16 vCPUs (Intel Xeon).", "first guesses at the step's saddles with the learned potential PET-MAD and D3(BJ) (77 atoms): 313 s on 16 vCPUs (AMD EPYC).", "relaxations with a learned potential, and not DFT (72 atoms): 12 s on one shared H100.", "checks of the proposed structures with the learned potential PET-MAD and D3(BJ) (77 atoms): 35 s on 8 vCPUs (AMD EPYC).", "single points of a molecule or a capped cluster in HSE06-D3(BJ), ωB97M-V, r²SCAN+rVV10, in a triple-zeta basis, in PySCF, 4 runs (17 to 19 atoms): 120 to 200 s each on 16 vCPUs (AMD EPYC, Intel Xeon).", "single points of a molecule or a capped cluster in HSE06-D3(BJ), ωB97M-V, r²SCAN+rVV10, in a triple-zeta basis, in PySCF, 3 runs (2 to 14 atoms): 10 to 82 s each on 8 vCPUs (AMD EPYC, Intel Xeon)."]}